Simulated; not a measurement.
{"formula": "BaLaBiNiO6", "space_group": "P1", "property": "surface energy and band edges", "of": {"face": "(1 -1 0)", "terminations": ["BiNi, with 2 O at 0.12 Å beneath it as cut", "O, with BaO2 at 1.61 Å beneath it as cut"]}, "method": {"name": "r²SCAN+U (U = 2.4 eV on Ni) on a slab", "program": "dft"}, "notes": ["The slab's two sides differ, so its energy and stress are their means, and any pair of numbers is in the order of the terminations.", "With a U, the d or f electrons at a face may have several states, and no other was sought.", "The slab is bare and stoichiometric. A learned potential (PET-OMat) chose its cut.", "The values leave out spin–orbit coupling.", "The remaining notes are on the crystal's structure and ground state.", "In our tests on oxides of divalent Mn or Ni, the gap in r²SCAN with a U was mostly too narrow, by up to 1.8 eV.", "r²SCAN+U can choose the wrong magnetic order, or give one to a crystal that really has none."], "caution": "Some of these results are doubtful; see the notes after them.", "values": {"mean_surface_energy_J_per_m2": null, "ionisation_energy_eV": null, "electron_affinity_eV": null}, "structure": {"cell": {"a": 5.783, "b": 5.785, "c": 5.802, "alpha": 119.53, "beta": 119.63, "gamma": 90.36}, "sites": [["Ba", "1a", 0, 0, 0], ["La", "1a", 0.4877, 0.5181, 0.0034], ["Bi", "1a", 0.7516, 0.2515, 0.5027], ["Ni", "1a", 0.2499, 0.7521, 0.5026], ["O", "1a", 0.0493, 0.4485, 0.4939], ["O", "1a", 0.0517, 0.5197, 0.0062], ["O", "1a", 0.4772, 0.9534, 0.9995], ["O", "1a", 0.4914, 0.0972, 0.5899], ["O", "1a", 0.5337, 0.5333, 0.4648], ["O", "1a", 0.9302, 0.9258, 0.462]], "relaxed_in": "r²SCAN+U (U = 2.4 eV on Ni)", "starting_structure": "a calculated one from the Alexandria database", "slab": {"atoms": 100, "thickness_A": 20.5, "surface_cell": {"a": 8.15, "b": 8.28, "gamma": 89.8}}}, "ground_state": {"method": "r²SCAN+U", "program": "dft", "energy_above_hull_meV_per_atom": 33, "magnetic_order": "antiferromagnetic"}, "notes_on_the_results": {"notes": ["As cut, the slab has an electric field inside, from a polar cut or from charge that passes between its sides, and it wasn't relaxed. Another termination of this face needn't have one. Such a field tilts a slab's levels, and makes its energy depend on its thickness. So its figures are unreliable, and none is given as a value.", "The cut breaks 8.9 Ba–O (2.78 to 3.01 Å), 5.9 Bi–O (2.10 to 2.12 Å), 5.9 La–O (3.25 to 3.26 Å) and 5.9 Ni–O (2.08 to 2.11 Å) bonds per nm², besides 5.9 La–O (3.29 to 3.39 Å) contacts, for the two new faces together.", "The remaining notes are on the crystal's structure and ground state.", "The crystal's relaxation began in space group Cm with 10 atoms in the primitive cell, and didn't keep that symmetry."], "on_the_method": {"known_error": "None applies, since it gives no value."}}, "run_times": {"this_property": ["The learned potential PET-OMat, first guess at the structure, which DFT may not use (20 atoms): 8 s on 4 vCPUs (AMD EPYC).", "The learned potential PET-OMat, screening and relaxations of candidate slabs, 6 runs (at most 96 atoms): from 53 s (1 face) to 4.3 min (12 faces) on 16 vCPUs (AMD EPYC), summing to 11 min.", "r²SCAN+U single point, 29 runs (spin-polarised): from 11 s (20 atoms, 48 k-points) to 16 min (100 atoms, 49 k-points, cell with vacuum) on 16 vCPUs, summing to 1.9 h.", "r²SCAN+U single point, 9 runs (spin-polarised, cell with vacuum): from 7.0 min (120 atoms, 50 k-points) to 31 min (100 atoms, 60 k-points) on 32 vCPUs, summing to 3.0 h.", "r²SCAN+U relaxation in a fixed cell, 6 runs (spin-polarised, cell with vacuum): from 1.8 min (60 atoms, 6 k-points, 7 steps) to 25 min (80 atoms, 28 k-points, 5 steps) on 16 vCPUs (Intel Xeon), summing to 57 min.", "r²SCAN+U relaxation in a fixed cell, 2 runs (28 k-points, spin-polarised, cell with vacuum): 15 min (100 atoms, 4 steps) and 17 min (120 atoms, 7 steps) on 32 vCPUs (Intel Xeon).", "r²SCAN+U single point with band energies (100 atoms, 60 k-points, bands at 22 k-points, spin-polarised, cell with vacuum): 45 min on 32 vCPUs (Intel Xeon).", "r²SCAN+U single point with band energies (20 atoms, 24 k-points, bands at 1 k-point, spin-polarised): 41 s on 4 vCPUs (Intel Xeon).", "r²SCAN+U single point with band energies (100 atoms, 15 k-points, bands at 22 k-points, spin-polarised, cell with vacuum): 16 min on 16 vCPUs (Intel Xeon).", "HSE06 single point with band energies (20 atoms, 24 k-points, bands at 1 k-point, spin-polarised): 54 s on 16 vCPUs (Intel Xeon).", "HSE06 single point (60 atoms, 8 k-points, spin-polarised, cell with vacuum): 8.8 min on 16 vCPUs (AMD EPYC).", "HSE06 single point (80 atoms, 8 k-points, spin-polarised, cell with vacuum): 19 min on 32 vCPUs (Intel Xeon).", "Together these used 201 vCPU-hours.", "These runs were for 8 cuts of its faces together."]}}